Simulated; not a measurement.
{"formula": "AgSiF5", "space_group": "C2/c", "property": "surface energy and band edges", "of": {"face": "(1 1 0)", "terminations": ["2 F, with Si at 0.40 Å beneath it as cut", "Ag, with F at 0.76 Å beneath it as cut"]}, "method": {"name": "r²SCAN on a slab, with HSE06 for the band edges that are marked so", "program": "dft", "known_error": "In our tests on ten faces, ionisation energies were on average 0.4 eV off in HSE06 and 0.8 in r²SCAN, and up to 1.1 and 1.7 too low (MgO), and seven faces' affinities 0.3 and 0.4 eV off on average, and up to 0.9 and 1.2; the surface energy is untested."}, "notes": ["The band edges are the crystal's own, and leave out the face's states in the gap, which either side may hold.", "The cut breaks 17.0 Ag–F (2.53 to 2.61 Å) and 2.8 Si–F (1.79 Å) bonds per nm², for the two new faces together.", "The slab's two sides differ, so its energy and stress are their means, and any pair of numbers is in the order of the terminations.", "The slab is bare and stoichiometric. A learned potential (PET-OMat) chose its cut and starting positions, from which r²SCAN relaxed it, with its middle held. A reconstruction may have been missed.", "The remaining notes are on the crystal's structure and ground state.", "r²SCAN puts Cu's and Ag's filled d levels too high, so such a compound's gap is typically 1 to 2 eV too narrow, and can close."], "caution": "Some of these results are doubtful; see the notes after them.", "values": {"mean_surface_energy_J_per_m2": 0.28, "ionisation_energy_eV": [7.72, 7.53], "electron_affinity_eV": [4.02, 3.83], "ionisation_energy_hse06_eV": [8.91, 8.71], "electron_affinity_hse06_eV": [3.62, 3.42], "empty_surface_states_below_conduction_bottom_eV": 0.37, "mean_tensile_surface_stress_averaged_over_directions_N_per_m": 0.4, "outer_atoms_move_out_from_slab_middle_A": [{"F": {"least": -0.06, "greatest": 0.42}}, {"Ag": -1.76}]}, "structure": {"cell": {"a": 8.318, "b": 9.614, "c": 6.024, "beta": 126.26}, "sites": [["Ag", "4e", 0, 0.1259, 0.25], ["Si", "4c", 0.25, 0.25, 0], ["F", "4e", 0, 0.6926, 0.25], ["F", "8f", 0.1702, 0.095, 0.0164], ["F", "8f", 0.236, 0.3051, 0.2495]], "relaxed_in": "r²SCAN", "starting_structure": "a calculated one from the Alexandria database", "slab": {"atoms": 42, "thickness_A": 16.5, "surface_cell": {"a": 6.02, "b": 6.36, "gamma": 67.2}}}, "ground_state": {"method": "r²SCAN", "program": "dft", "energy_above_hull_meV_per_atom": 20, "magnetic_order": "none"}, "notes_on_the_results": {"notes": ["Relaxing moves Ag atoms by up to 2.6 Å, so the values are of a face that has rearranged, and may no longer end as it was cut.", "Another cut of this face gives 0.27 J/m², as the mean of its two sides."]}, "run_times": {"this_property": ["The learned potential PET-OMat, first guess at the structure, which DFT may not use (14 atoms): 10 s on 4 vCPUs (AMD EPYC).", "The learned potential PET-OMat, screening and relaxations of candidate slabs, 3 runs (at most 128 atoms): from 86 s (1 face) to 9.6 min (12 faces) on 16 vCPUs (AMD EPYC), summing to 14 min.", "r²SCAN relaxation in a fixed cell, 8 runs (9 k-points, cell with vacuum): from 24 s (28 atoms, 6 steps) to 81 s (56 atoms, 16 steps) on 16 vCPUs, summing to 5.2 min.", "r²SCAN single point, 10 runs (cell with vacuum): from 7 s (28 atoms, 16 k-points) to 42 s (42 atoms, 16 k-points) on 16 vCPUs, summing to 4.3 min.", "r²SCAN single point, 7 runs: from 16 s (14 atoms, 80 k-points) to 43 s (42 atoms, 4 k-points, cell with vacuum) on 4 vCPUs (Intel Xeon), summing to 3.2 min.", "r²SCAN single point with band energies, 4 runs (bands at 20 k-points, cell with vacuum): from 35 s to 89 s (both of those: 42 atoms, 16 k-points) on 16 vCPUs, summing to 4.0 min.", "r²SCAN single point with band energies, 2 runs (14 atoms, bands at 1 k-point): 7 s (3×3×3 k-mesh) and 8 s (36 k-points) on 4 vCPUs (Intel Xeon).", "HSE06 single point with band energies (14 atoms, 3×3×3 k-mesh, bands at 2 k-points): 9 s on 16 vCPUs (Intel Xeon).", "HSE06 single point, 4 runs (4 k-points, cell with vacuum): from 26 s (28 atoms) to 42 s (42 atoms) on 16 vCPUs (Intel Xeon), summing to 2.3 min.", "Together these used 8.1 vCPU-hours.", "These runs were for 4 cuts of its faces together."]}}